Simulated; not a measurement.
{"formula": "CoMnCrO4", "space_group": "Imma", "property": "magnetic ground state among collinear orders", "method": {"name": "r²SCAN+U (U = 2.3 eV on Co, 1.7 eV on Mn and 1 eV on Cr)", "program": "dft", "known_error": "On oxides and halides with a U in our tests, it told rightly whether a magnet has a net moment or is an antiferromagnet in 158 of 184, missed measured ordered moments by 0.3 μB on average, and gave an order to 10 of 11 that really have none. Its competing phases and elements may have used any of our builds. Put on one zero, their energies agreed within 0.13 meV per atom in nine of ten, but about one magnetic run in fifty ended in another state."}, "notes": ["The moments are spins alone, and a site's is that within a sphere whose radius is about 0.4 of its atom's shortest bond.", "In our tests on oxides, the gap in r²SCAN with a U missed measured ones by 0.5 eV on average, and was about as often too wide as too narrow."], "caution": "Some of these results are doubtful; see the notes after them.", "structure": {"cell": {"a": 5.86, "b": 5.899, "c": 8.348}, "sites": [["Co", "4c", 0.25, 0.25, 0.25], ["Mn", "4e", 0, 0.25, 0.6244], ["Cr", "4a", 0, 0, 0], ["O", "8h", 0, 0.0333, 0.2379], ["O", "8i", 0.2253, 0.25, 0.0182]], "relaxed_in": "r²SCAN+U (U = 2.3 eV on Co, 1.7 eV on Mn and 1 eV on Cr)", "starting_structure": "a calculated one from the Materials Project"}, "values": {"magnetic_order": "antiferromagnetic", "kind_of_order_is_decided_in_this_method": true, "net_moment_μB_per_formula_unit": 0.0, "site_moments_μB": {"Co": [0.05, -0.05], "Mn": [3.96, -3.96], "Cr": [2.42, -2.42]}, "list_of_orders": [{"order": "the ground state's order (spins opposed in all of the Cr–Cr pairs at 2.97 Å, half of the Cr–Mn pairs at 3.45 Å, none of the Mn–Mn pairs at 3.59 Å and all at 3.63 Å)", "energy_meV_per_magnetic_atom": -15.0}, {"order": "Cr opposed to Mn (spins opposed in none of the Cr–Cr pairs at 2.97 Å, all of the Cr–Mn pairs at 3.45 Å, none of the Mn–Mn pairs at 3.59 Å and none at 3.63 Å)", "energy_meV_per_magnetic_atom": -12.1}, {"order": "spins opposed in none of the Cr–Cr pairs at 2.97 Å, 2/3 of the Cr–Mn pairs at 3.45 Å, all of the Mn–Mn pairs at 3.59 Å and none at 3.63 Å", "energy_meV_per_magnetic_atom": -11.1}, {"order": "parallel spins", "energy_meV_per_magnetic_atom": 0}]}, "ground_state": {"method": "r²SCAN+U", "program": "dft", "energy_above_hull_meV_per_atom": 75}, "notes_on_the_results": {"notes": ["By their coarse meshes of k-points, the list's energies can be several meV off.", "Spins are opposed in all of the Cr–Cr pairs at 2.95 Å and in half of the Cr–Mn pairs at 3.44 Å. The spins form (010) layers 1.5 Å apart, two up and two down.", "This is the lowest state found from 18 collinear starts. The list's distances and energies, per Mn or Cr atom, are from rougher runs with fewer k-points, on the structure relaxed from parallel spins. With the two compared states relaxed and with the full k-points, this state lies 17.2 meV per Mn or Cr atom below parallel spins. The list leaves out further states, from −10.8 up.", "In its magnetic order, a distortion shifts atoms by up to 0.01 Å, which is averaged out in the structure that is given.", "A run that starts from free atoms' orbitals, with high parallel spins, ends instead in a metal. That lies 92 meV per atom above the lowest state that a search of the orbitals finds, with both on a starting guess that a learned potential had relaxed and DFT hadn't."]}}